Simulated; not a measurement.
{"formula": "Bi2MnGeS6", "space_group": "R3", "property": "Bader charges", "method": {"name": "r²SCAN, with Bader's analysis of the density", "program": "our DFT code", "known_error": "In our tests on over 100 crystals, our DFT code's and VASP's mean charges of an element differed by 0.01 e in the median, and by about 0.3 e at most, in perchlorates, where our DFT code's match a calculation with all the electrons."}, "notes": ["A Bader charge is not an oxidation state: in a salt it's usually smaller, and in an alloy it also counts how the atoms share the space.", "Our own script averages the atoms' charges, and gives any maximum of the density on a bond between two like atoms of a non-metal or metalloid to those atoms.", "The values leave out spin–orbit coupling.", "The remaining notes are on the crystal's structure and ground state.", "Without spin–orbit coupling, the gap in r²SCAN of a compound of Pb, Bi or Po can be far wider than the real one, as it is in PbTe and Bi₂Te₃.", "r²SCAN can choose the wrong magnetic order, or give one to a crystal that really has none."], "caution": "The crystal's structure or ground state is in some doubt; see the notes after the results.", "values": {"mean_charges_e": {"Bi": 1.42, "Mn": 1.29, "Ge": 1.36, "S": -0.91}, "mean_basin_volumes_Å3": {"Bi": 23.1, "Mn": 11.4, "Ge": 11.8, "S": 25.9}}, "structure": {"cell": {"a": 6.749, "c": 17.117}, "sites": [["Bi", "3a", 0, 0, 0], ["Bi", "3a", 0, 0, 0.5018], ["Mn", "3a", 0, 0, 0.7111], ["Ge", "3a", 0, 0, 0.2063], ["S", "9b", -0.0224, 0.5865, 0.4454], ["S", "9b", 0.0785, 0.337, 0.2782]], "relaxed_in": "r²SCAN", "starting_structure": "a calculated one from the Alexandria database"}, "ground_state": {"method": "r²SCAN", "program": "our DFT code", "energy_above_hull_meV_per_atom": 123, "magnetic_order": "antiferromagnetic"}, "notes_on_the_results": {"notes": ["The remaining notes are on the crystal's structure and ground state.", "In its magnetic order, a distortion strains the crystal by up to 0.5% and shifts atoms by up to 0.01 Å, which is averaged out in the structure that is given."]}, "run_times": {"this_property": ["Our DFT code, r²SCAN single point with Bader charges (20 atoms, 90 k-points, spin-polarised): 61 s on 16 vCPUs (AMD EPYC)."]}}